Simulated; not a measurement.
{"formula": "BaRh2B2", "space_group": "I4/mmm", "property": "relaxed structure and formation energy", "method": {"name": "r²SCAN", "program": "dft", "known_error": "On alloys and other crystals with few anions or none in our tests, it missed measured formation enthalpies by 0.05 eV per atom and volumes by 1.5% on average."}, "notes": ["A learned potential took the relaxation's first steps, and DFT finished it. No distortion of lower symmetry was looked for, except any that an order of spins or orbitals brings, so the crystal may be unstable against one.", "The hull is built from a list of measured and predicted phases of these elements, in the same method. Most of those were relaxed by a learned potential and then loosely by DFT, which in a few left the potential's cell as it was.", "In our tests the cohesive energies of 22 transition metals missed by 0.4 eV per atom on average, and a compound carries its elements' errors in proportion.", "The states at the Fermi level are averaged over about 0.1 eV.", "The formation energy is relative to bcc Ba, fcc Rh and α-rhombohedral B."], "values": {"formation_energy_eV_per_atom": -0.58, "energy_above_hull_meV_per_atom": 0, "cohesive_energy_eV_per_atom": 5.64, "band_gap_eV": 0.0, "states_at_fermi_level_per_eV_per_atom": 0.22, "unenhanced_sommerfeld_coefficient_mJ_per_K2_per_mol_of_atoms": 0.52, "density_g_per_cm3": 6.93, "volume_Å3_per_atom": 17.49, "magnetic_order": "none", "dimensions_of_bonding": 3, "is_polar": false, "nearest_neighbours_Å": {"Rh–B": 2.1, "Ba–Rh": 3.47}, "neighbours": {"Ba": "8 Rh at 3.47 Å, 10 B (8 at 3.47 and 2 at 3.63 Å) and 4 Ba at 3.91 Å", "Rh": "4 B at 2.10 Å, 4 Rh at 2.76 Å and 4 Ba at 3.47 Å", "B": "4 Rh at 2.10 Å and 4 Ba at 3.47 Å"}, "lowest_mixture_of_other_formulas": [{"formula": "Ba2Rh5B4", "space_group": "Fmmm", "share_of_atoms": 0.489, "formation_energy_eV_per_atom": -0.535, "structure_is_by_analogy": true}, {"formula": "Ba7Rh12B12", "space_group": "R-3m", "share_of_atoms": 0.459, "formation_energy_eV_per_atom": -0.54, "structure_is_by_analogy": true}, {"formula": "BaB6", "space_group": "Pm-3m", "share_of_atoms": 0.052, "formation_energy_eV_per_atom": -0.503, "structure_is_from": "the Materials Project"}], "energy_above_that_mixture_meV_per_atom": -44}, "measured": ["Measured at an unlisted temperature: a = 3.915 Å and c = 11.250 Å (Zeitschrift für Naturforschung B 34, 1221, 1979; COD 7209430). The relaxed volume is 1.4% larger. In the measured cell, the relaxed fractional coordinates put every atom within 0.02 Å of its measured place.", "Measured: volume 17.24 Å³/atom (diffraction)."], "structure": {"cell": {"a": 3.908, "c": 11.454}, "sites": [["Ba", "2a", 0, 0, 0], ["Rh", "4d", 0, 0.5, 0.25], ["B", "4e", 0, 0, 0.3172]], "relaxed_in": "r²SCAN", "before_relaxation": {"source": "a measured one from the Crystallography Open Database", "space_group": "I4/mmm", "cell": {"a": 3.915, "c": 11.25}, "sites": [["Ba", "2a", 0, 0, 0], ["Rh", "4d", 0, 0.5, 0.25], ["B", "4e", 0, 0, 0.319]]}}, "notes_on_the_results": {"notes": ["Learned potentials relaxed some other structures of this formula and put them higher, and DFT didn't calculate them, so one may still be lower. The nearest is in space group Fddd, and is estimated to lie about 35 meV per atom higher.", "The relaxed crystal is itself among the listed phases, one from the Materials Project, and the Materials Project or the COD lists a sample in its space group.", "No lower state came from starting with parallel spins.", "Its electrons could fill whole bands, but these overlap the next by at least 0.91 eV."]}, "run_times": {"relaxation_and_ground_state": ["r²SCAN single point, 5 runs (5 atoms): from 2 s (400 k-points, light settings) to 7 s (400 k-points, spin-polarised, light settings) on 4 vCPUs (AMD EPYC), summing to 21 s.", "r²SCAN relaxation (5 atoms, 512 k-points, 5 steps): 11 s on 4 vCPUs (AMD EPYC).", "r²SCAN single point with band energies (5 atoms, 512 k-points, bands at 210 k-points): 6 s on 4 vCPUs (AMD EPYC).", "Together these used 2.5 vCPU-minutes."]}}